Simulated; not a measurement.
{"material": "amorphous Ti₀.₆P₀.₄O₂.₂ on GaN", "family": "amorphous insulators on GaN and silicon carbide", "design": {"channel": "GaN", "host": "Ti", "guest": "P", "share": 0.4, "nitrogen": 0}, "what": "one cell of amorphous Ti₀.₆P₀.₄O₂.₂", "formula": "Ti21O77P14", "method": "Quenched from the melt with the learned potential PET-MAD, which also gave the vibrations, and relaxed with its cell in r²SCAN (our DFT code). The gap with vibrations is from one snapshot, so its difference from the gap at rest is noisy. A gap is at Γ. It passes over one filled level for every 20 anions, and up to as many empty ones that are spread over fewer than ten atoms. The optical permittivity is from r²SCAN in VASP.", "check_against_measurements": {"summary": "Barriers for holes were compared with 18 photoemission values from three groups, mostly of simple oxides on GaN. A change of insulator within one group's values was 0.63 eV off, against 1.03 eV for predicting no change, but among the metal oxides alone it was hardly better than predicting no change. Barriers for electrons failed the same check (1.6 eV off, no better than no change), and oxynitrides, the interface's own dipole and the other properties are unchecked.", "properties": {"barrier for holes": {"bar": "missed, with an error in a change of 0.63 eV, where 0.5 was allowed and predicting no change gives 1.03", "least_change_taken_as_resolved": "0.65 eV"}}, "failed": {"barrier for electrons": "an error in a change of 1.63 eV, against a bar of 0.50 and 1.60 for predicting no change"}}, "known_limit": "Against 12 measured cases on GaN and SiC, ten of this method's conduction edges were within about 0.8 eV, as often high as low. MgO's was about 3 eV too low, and that of an oxide of Al and Ti 1.5 eV too high. So a change in the barrier for electrons between insulators was no better than predicting none.", "caveats": ["By our own rule, a cell is partly crystallised if its cations' strongest Bragg peak is over half a perfect crystal's. Glassy ones have 0.15 to 0.4 of it, and some lie between.", "The hybrid's gaps of these glasses can miss those of real films by about 2 eV either way. Silica's is 9.9 eV against a measured 8.9 (Afanas'ev and Stesmans, 2000), and MgO's barriers on GaN are 2.3 eV for holes and 0.1 for electrons, against a measured 1.2 and 2.8 (Supardan and colleagues, 2019)."], "quench_ps": 14.4, "partly_crystallised": false, "density_g_cm3": 2.479, "optical_permittivity_zz": 3.132, "gap_ev": {"r2scan": 3.72, "hse06": 4.981, "dielectric_dependent_pbe0": 6.46, "dielectric_dependent_pbe0_with_vibrations": 5.997}, "cations": {"P": {"anions_around": 4.0, "median_bond_angstrom": 1.533}, "Ti": {"anions_around": 5.238, "median_bond_angstrom": 1.924}}, "largest_force_left_ev_angstrom": 0.038, "structure_from_learned_potential": {"lattice_angstrom": [[12.001, 0.0, 0.0], [0.0, 12.001, 0.0], [0.0, 0.0, 12.001]], "sites_fractional": [["O", 0.9146, 0.1841, 0.9405], ["O", 0.3625, 0.8571, 0.2108], ["O", 0.3628, 0.2261, 0.6307], ["Ti", 0.9055, 0.1837, 0.5959], ["O", 0.9543, 0.8152, 0.9647], ["Ti", 0.686, 0.9752, 0.3224], ["Ti", 0.15, 0.2976, 0.1625], ["O", 0.6481, 0.8879, 0.4497], ["O", 0.1138, 0.5686, 0.6669], ["O", 0.3324, 0.388, 0.9057], ["O", 0.1967, 0.4194, 0.0628], ["O", 0.7548, 0.1504, 0.5342], ["O", 0.6164, 0.2008, 0.8697], ["O", 0.7207, 0.5043, 0.5897], ["O", 0.309, 0.6637, 0.5512], ["Ti", 0.2651, 0.5661, 0.6696], ["P", 0.1293, 0.1323, 0.7409], ["O", 0.7796, 0.5814, 0.9068], ["O", 0.2374, 0.8626, 0.5871], ["Ti", 0.3327, 0.2961, 0.7682], ["O", 0.32, 0.0673, 0.2697], ["P", 0.6824, 0.2067, 0.4464], ["P", 0.3126, 0.0908, 0.1419], ["Ti", 0.4017, 0.9522, 0.3401], ["O", 0.7005, 0.7054, 0.5301], ["O", 0.2103, 0.0358, 0.6914], ["O", 0.893, 0.1586, 0.2608], ["O", 0.1566, 0.4918, 0.871], ["Ti", 0.9244, 0.1869, 0.1037], ["O", 0.949, 0.4681, 0.9465], ["O", 0.7557, 0.5307, 0.3668], ["O", 0.0869, 0.1639, 0.1615], ["P", 0.2678, 0.7696, 0.4939], ["O", 0.8469, 0.1803, 0.7442], ["O", 0.5359, 0.9579, 0.2747], ["O", 0.9694, 0.668, 0.8263], ["Ti", 0.0736, 0.9958, 0.154], ["O", 0.1568, 0.768, 0.9502], ["P", 0.9315, 0.0727, 0.3474], ["O", 0.8541, 0.5316, 0.1544], ["O", 0.965, 0.1293, 0.4553], ["P", 0.7786, 0.6169, 0.6012], ["O", 0.7018, 0.7234, 0.2414], ["O", 0.9465, 0.4123, 0.3729], ["O", 0.2904, 0.2163, 0.1287], ["Ti", 0.0243, 0.6683, 0.4633], ["Ti", 0.6814, 0.9215, 0.8123], ["P", 0.0658, 0.4488, 0.3446], ["P", 0.7038, 0.8019, 0.1385], ["O", 0.2902, 0.866, 0.7923], ["O", 0.0779, 0.8389, 0.1288], ["O", 0.8883, 0.3276, 0.5686], ["Ti", 0.9407, 0.8687, 0.6649], ["O", 0.2021, 0.2228, 0.7952], ["Ti", 0.815, 0.6207, 0.2746], ["Ti", 0.4491, 0.8896, 0.1011], ["O", 0.5496, 0.1059, 0.6912], ["O", 0.4203, 0.0485, 0.0855], ["O", 0.8359, 0.9896, 0.3665], ["O", 0.066, 0.5187, 0.2366], ["O", 0.4205, 0.0349, 0.4735], ["O", 0.3011, 0.5853, 0.9862], ["O", 0.3932, 0.81, 0.9846], ["O", 0.3205, 0.6483, 0.7783], ["Ti", 0.2977, 0.7303, 0.9064], ["P", 0.0535, 0.7659, 0.0269], ["O", 0.3178, 0.4275, 0.6877], ["O", 0.7627, 0.0412, 0.8878], ["O", 0.7296, 0.3187, 0.4098], ["O", 0.0637, 0.076, 0.8329], ["O", 0.6449, 0.8735, 0.6594], ["O", 0.7699, 0.2156, 0.0796], ["O", 0.5646, 0.2318, 0.4919], ["P", 0.7042, 0.8368, 0.5524], ["O", 0.7374, 0.918, 0.1843], ["Ti", 0.4642, 0.1423, 0.5663], ["O", 0.6819, 0.7961, 0.8791], ["O", 0.785, 0.7525, 0.0558], ["O", 0.0888, 0.8685, 0.7361], ["O", 0.1068, 0.5229, 0.4395], ["O", 0.0322, 0.0032, 0.3038], ["O", 0.9336, 0.6886, 0.3456], ["O", 0.8897, 0.4674, 0.7606], ["Ti", 0.9856, 0.4993, 0.1024], ["O", 0.9992, 0.3375, 0.1173], ["O", 0.0658, 0.1887, 0.6486], ["Ti", 0.9014, 0.0625, 0.818], ["O", 0.2189, 0.0185, 0.0919], ["Ti", 0.7622, 0.2145, 0.9328], ["O", 0.8492, 0.8799, 0.7917], ["O", 0.6652, 0.1279, 0.346], ["O", 0.5859, 0.8132, 0.0924], ["O", 0.8247, 0.8696, 0.5557], ["O", 0.8896, 0.5872, 0.5375], ["Ti", 0.0282, 0.5423, 0.7917], ["P", 0.8375, 0.4705, 0.879], ["Ti", 0.8306, 0.7342, 0.8933], ["P", 0.5314, 0.1212, 0.8194], ["O", 0.9397, 0.0178, 0.6616], ["P", 0.2059, 0.9025, 0.7088], ["O", 0.5476, 0.0007, 0.8626], ["O", 0.0069, 0.7686, 0.567], ["O", 0.0346, 0.6448, 0.0605], ["O", 0.1406, 0.3468, 0.3141], ["O", 0.1653, 0.7457, 0.4249], ["O", 0.9529, 0.031, 0.0809], ["P", 0.2502, 0.4713, 0.9574], ["O", 0.795, 0.6786, 0.7077], ["O", 0.4183, 0.1758, 0.8385], ["Ti", 0.821, 0.4295, 0.4739], ["O", 0.7621, 0.3726, 0.9025], ["O", 0.3603, 0.8234, 0.4282]]}, "structure_after_r2scan": {"lattice_angstrom": [[12.78, 0.233, 0.007], [0.233, 11.42, -0.128], [0.007, -0.128, 12.265]], "sites_fractional": [["O", 0.9039, 0.1793, 0.9458], ["O", 0.3971, 0.8322, 0.223], ["O", 0.3761, 0.2033, 0.6374], ["Ti", 0.9023, 0.1816, 0.5965], ["O", 0.9569, 0.8138, 0.9803], ["Ti", 0.6879, 0.9838, 0.3125], ["Ti", 0.1396, 0.2868, 0.1541], ["O", 0.6647, 0.915, 0.4538], ["O", 0.1078, 0.5612, 0.6716], ["O", 0.3158, 0.3754, 0.9033], ["O", 0.1865, 0.4022, 0.0573], ["O", 0.7548, 0.1568, 0.5396], ["O", 0.6116, 0.212, 0.893], ["O", 0.7505, 0.522, 0.586], ["O", 0.2926, 0.6398, 0.5432], ["Ti", 0.2498, 0.5557, 0.6671], ["P", 0.1153, 0.135, 0.7371], ["O", 0.7879, 0.5933, 0.8935], ["O", 0.2291, 0.8444, 0.5919], ["Ti", 0.3272, 0.281, 0.767], ["O", 0.3399, 0.056, 0.2977], ["P", 0.6835, 0.216, 0.4567], ["P", 0.3071, 0.0711, 0.1763], ["Ti", 0.4226, 0.9361, 0.3579], ["O", 0.7292, 0.7248, 0.5203], ["O", 0.1802, 0.0264, 0.6807], ["O", 0.9029, 0.1698, 0.2657], ["O", 0.1408, 0.4716, 0.8715], ["Ti", 0.9186, 0.1806, 0.1039], ["O", 0.9386, 0.4612, 0.9499], ["O", 0.7693, 0.5493, 0.3563], ["O", 0.0816, 0.1502, 0.1217], ["P", 0.261, 0.757, 0.4918], ["O", 0.8487, 0.1844, 0.7402], ["O", 0.5465, 0.9566, 0.2943], ["O", 0.9706, 0.6664, 0.8344], ["Ti", 0.0671, 0.9864, 0.1633], ["O", 0.1495, 0.7776, 0.9532], ["P", 0.9256, 0.0694, 0.344], ["O", 0.8549, 0.5577, 0.1479], ["O", 0.9483, 0.1135, 0.4589], ["P", 0.8087, 0.6347, 0.582], ["O", 0.7113, 0.7706, 0.2404], ["O", 0.9441, 0.405, 0.3624], ["O", 0.2738, 0.2002, 0.162], ["Ti", 0.0274, 0.6787, 0.4388], ["Ti", 0.6878, 0.9327, 0.8081], ["P", 0.0549, 0.4419, 0.3352], ["P", 0.6989, 0.8312, 0.127], ["O", 0.268, 0.8671, 0.795], ["O", 0.0757, 0.8232, 0.1373], ["O", 0.8903, 0.3307, 0.5577], ["Ti", 0.9412, 0.8568, 0.6635], ["O", 0.2017, 0.2122, 0.7831], ["Ti", 0.8167, 0.6488, 0.2691], ["Ti", 0.445, 0.8692, 0.099], ["O", 0.5679, 0.1215, 0.7066], ["O", 0.4005, 0.0318, 0.1017], ["O", 0.8375, 0.9823, 0.3403], ["O", 0.054, 0.5182, 0.233], ["O", 0.45, 0.0132, 0.4915], ["O", 0.273, 0.5791, 0.982], ["O", 0.3804, 0.7913, 0.986], ["O", 0.2985, 0.64, 0.7768], ["Ti", 0.2813, 0.7279, 0.9049], ["P", 0.0561, 0.7583, 0.0292], ["O", 0.306, 0.411, 0.685], ["O", 0.7617, 0.0522, 0.8817], ["O", 0.7222, 0.3349, 0.4233], ["O", 0.055, 0.0893, 0.8329], ["O", 0.666, 0.889, 0.6562], ["O", 0.7719, 0.2214, 0.0854], ["O", 0.5708, 0.2334, 0.5013], ["P", 0.7241, 0.8629, 0.5485], ["O", 0.7122, 0.9616, 0.1584], ["Ti", 0.4863, 0.1332, 0.578], ["O", 0.6995, 0.8003, 0.8687], ["O", 0.7818, 0.7774, 0.0519], ["O", 0.0829, 0.8457, 0.7322], ["O", 0.0947, 0.5182, 0.4291], ["O", 0.0295, 0.0017, 0.3066], ["O", 0.9344, 0.71, 0.3318], ["O", 0.8959, 0.4604, 0.762], ["Ti", 0.9753, 0.4985, 0.1008], ["O", 0.9908, 0.3355, 0.1221], ["O", 0.0535, 0.2019, 0.6526], ["Ti", 0.9019, 0.065, 0.8167], ["O", 0.2188, 0.9886, 0.1517], ["Ti", 0.757, 0.2172, 0.9433], ["O", 0.8632, 0.8876, 0.8004], ["O", 0.6744, 0.1403, 0.3503], ["O", 0.5873, 0.8183, 0.0837], ["O", 0.8348, 0.9005, 0.5554], ["O", 0.9049, 0.5917, 0.5112], ["Ti", 0.0258, 0.5339, 0.7905], ["P", 0.8412, 0.4715, 0.8752], ["Ti", 0.8427, 0.7493, 0.8996], ["P", 0.5396, 0.1312, 0.8308], ["O", 0.9507, 0.0145, 0.6689], ["P", 0.189, 0.8906, 0.7072], ["O", 0.5582, 0.0022, 0.8665], ["O", 0.0082, 0.7777, 0.5483], ["O", 0.0483, 0.6282, 0.0482], ["O", 0.126, 0.3327, 0.3042], ["O", 0.1671, 0.744, 0.4177], ["O", 0.9419, 0.019, 0.1005], ["P", 0.2315, 0.4582, 0.9534], ["O", 0.8435, 0.7044, 0.6797], ["O", 0.4271, 0.1783, 0.8439], ["Ti", 0.83, 0.4348, 0.4625], ["O", 0.7646, 0.3767, 0.8955], ["O", 0.3516, 0.8118, 0.4368]]}, "run_times": ["r²SCAN and HSE06 on the channel's crystal in our DFT code (4 atoms): 11 s on 16 vCPUs (Intel Xeon).", "melt, quench and vibrations of the glass with PET-MAD, 6 runs (112 atoms): 2,794 to 4,199 s each on 4 vCPUs (AMD EPYC).", "r²SCAN relaxation of the glass in our DFT code, 6 runs (112 atoms): 216 to 617 s each on 16 vCPUs (AMD EPYC, Intel Xeon).", "levels of the glass in our DFT code, once with HSE06 and twice with dielectric-dependent PBE0, 6 runs (112 atoms): 343 to 1,052 s each on 16 vCPUs (AMD EPYC, Intel Xeon).", "melt and quench of the insulator on the channel with PET-MAD, 10 runs (289 atoms): 825 to 2,296 s each on 16 vCPUs (AMD EPYC, Intel Xeon).", "r²SCAN relaxation of the stack in our DFT code, 10 runs (379 atoms): 388 to 949 s each on 16 vCPUs (AMD EPYC, Intel Xeon)."]}